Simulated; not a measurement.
{"formula": "LaPd6Sb3", "space_group": "P1", "property": "Bader charges", "method": {"name": "r²SCAN, with Bader's analysis of the density", "program": "our DFT code", "known_error": "In our tests on over 100 crystals, our DFT code's and VASP's mean charges of an element differed by 0.01 e in the median, and by about 0.3 e at most, in perchlorates, where our DFT code's match a calculation with all the electrons."}, "notes": ["Sites are numbered by element in the order of the structure's list, and are given only where an element's atoms differ by 0.05 e or more.", "A Bader charge is not an oxidation state: in a salt it's usually smaller, and in an alloy it also counts how the atoms share the space.", "Our own script averages the atoms' charges, and gives any maximum of the density on a bond between two like atoms of a non-metal or metalloid to those atoms.", "Electrons between the atoms, as in an electride, count as an atom's unless the density has a maximum there.", "The values leave out spin–orbit coupling."], "values": {"mean_charges_e": {"La": 1.63, "Pd": -0.39, "Sb": 0.25}, "charges_of_unlike_sites_e": {"Pd1": -0.35, "Pd2": -0.36, "Pd3": -0.44, "Pd4": -0.47, "Pd5": -0.34, "Pd6": -0.4, "Sb1": 0.13, "Sb2": 0.46, "Sb3": 0.15}, "mean_basin_volumes_Å3": {"La": 21.3, "Pd": 18.8, "Sb": 21.2}}, "structure": {"cell": {"a": 5.619, "b": 5.756, "c": 7.367, "alpha": 68.57, "beta": 80.83, "gamma": 63.03}, "sites": [["La", "1a", 0, 0, 0], ["Pd", "1a", 0.0387, 0.9214, 0.6003], ["Pd", "1a", 0.1122, 0.3983, 0.6017], ["Pd", "1a", 0.4464, 0.4404, 0.2147], ["Pd", "1a", 0.5139, 0.9096, 0.1915], ["Pd", "1a", 0.5887, 0.4852, 0.5627], ["Pd", "1a", 0.7614, 0.6346, 0.895], ["Sb", "1a", 0.3411, 0.4003, 0.8927], ["Sb", "1a", 0.5423, 0.9762, 0.543], ["Sb", "1a", 0.9469, 0.3854, 0.2783]], "relaxed_in": "r²SCAN", "starting_structure": "a calculated one from the Alexandria database"}, "ground_state": {"method": "r²SCAN", "program": "our DFT code", "energy_above_hull_meV_per_atom": 121, "magnetic_order": "none"}, "run_times": {"this_property": ["Our DFT code, r²SCAN single point with Bader charges (10 atoms, 486 k-points): 33 s on 16 vCPUs (AMD EPYC)."]}}